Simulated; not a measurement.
{"formula": "HgC4N2H4Cl2", "space_group": "C2/m", "property": "refractive index and optical absorption", "method": {"name": "r²SCAN+rVV10 by independent particles, moved to HSE06's gap, without excitons, local fields, phonons or spin–orbit coupling", "program": "dft", "known_error": "In our tests on 54 crystals with direct gaps over 1.2 eV, it missed the refractive index measured below the gap by 3% on average, while Abbe numbers were about a quarter too high, and absorption near the edge was often only half the measured."}, "notes": ["Local fields would lower the index and the absorption most for light polarised perpendicular to its layers. In our tests on four layered semiconductors, that index less the one within the layers was 0.2 to 0.6 too high, so a large birefringence may be half the real one, and a small one many times too small or of the wrong sign. If p, d or f levels of Hg form a band edge, spin–orbit coupling mixes them, which can brighten a weak or forbidden transition, though not one that parity forbids, and can shrink the spread between polarisations.", "The onsets share the error of HSE06's gap. In our tests on 150 semiconductors to which it gave 1 to 4 eV, HSE06 missed the measured gap by 0.3 eV on average, and was up to about 1 eV too narrow in ionic ones.", "Coordinates of k are in the reciprocal axes of the conventional cell.", "The remaining notes are on the crystal's structure and ground state.", "The gap in r²SCAN+rVV10 is typically 20 to 30% too narrow, by our tests."], "caution": "The crystal's structure or ground state is in some doubt; see the notes after the results.", "values": {"refractive_index_at_long_wavelengths": 1.88, "electronic_permittivity": 3.53, "refractive_index_at_589_nm": 1.93, "refractive_index_at_589_nm_by_polarisation": {"at 18° from c": 1.8, "along b": 1.92, "at 13° from a": 2.06}, "birefringence_at_long_wavelengths": 0.236, "birefringence_at_589_nm": 0.266, "abbe_number": 23, "onset_of_direct_absorption_at_1_per_μm_eV": 3.8, "onset_above_band_gap_eV": 0.31, "onset_of_direct_absorption_at_10_per_μm_eV": 3.97, "direct_absorption_at_589_nm_per_μm": 0, "efficiency_of_an_ideal_solar_cell_0.5_μm_thick_by_direct_absorption_percent": 0.3}, "structure": {"cell": {"a": 11.702, "b": 7.568, "c": 3.786, "beta": 94.99}, "sites": [["Hg", "2a", 0, 0, 0], ["C", "8j", 0.0904, 0.4083, 0.9047], ["N", "4g", 0, 0.3185, 0], ["H", "8j", 0.1629, 0.3335, 0.8249], ["Cl", "4i", 0.1631, 0, 0.5436]], "relaxed_in": "r²SCAN+rVV10", "starting_structure": "a measured one from the Crystallography Open Database"}, "ground_state": {"method": "r²SCAN+rVV10", "program": "dft", "energy_above_hull_meV_per_atom": 259, "magnetic_order": "none"}, "notes_on_the_results": {"notes": ["Every transition is moved up by 1.10 eV, which makes the least direct gap 3.75 eV, as in HSE06. The band gap in HSE06 is 3.50 eV, and without phonons nothing is absorbed between the two.", "The transition across r²SCAN+rVV10's least direct gap, at the zone-boundary point k = (1, 0, −0.5), is weak: its Kane energy 2|p|²/m is 0.15 eV, as a mean over polarisations. The first transition at that point whose mean Kane energy is 1 eV or more lies 2.95 eV higher.", "Some polarisation reaches 1 per μm at 3.76 eV, and at 4.77 eV all of them do, a spread of 1.01 eV. The first polarisation lies at 33° from a and the last at 21° from c, 41° apart.", "Up to 11 eV, the mean ε₂, smoothed, has 6 peaks, of which the lowest in energy and the most prominent are 1.4 at 4.1 eV, 3.2 at 5.4 eV, 4.3 at 7.3 eV and 2.9 at 8.5 eV.", "The remaining notes are on the crystal's structure and ground state.", "Its volume ends 6% smaller than in the measured structure from which it began. The calculation leaves out thermal and zero-point expansion.", "Learned potentials relaxed some other structures of this formula and put them higher, and DFT didn't calculate them, so one may still be lower."]}, "run_times": {"this_property": ["HSE06 single point with band energies (13 atoms, 54 k-points, bands at 4 k-points): 17 s on 16 vCPUs (AMD EPYC).", "r²SCAN+rVV10 single point with independent-particle optics, 2 runs (13 atoms, 96 k-points): 14 s (1 k-point for the optics, 21 empty bands) and 4.1 min (38 empty bands) on 4 vCPUs (AMD EPYC).", "Together these used 22 vCPU-minutes."]}}